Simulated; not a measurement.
{"property": "XPS core-level shifts at a defect", "host": "silicon", "formula": "Si", "space_group": "Fd-3m", "defect": "Ga on a site of Si next to an interstitial C", "symbol": "Ga_Si–C_i(-1)", "charge": -1, "series": ["Core-level shifts of C in silicon", "Core-level shifts of Ga in silicon", "Core-level shifts of the host's atoms around a guest on a site of Si next to an interstitial C in silicon"], "method": "Every value is calculated by DFT, and not measured, in the plane-wave PAW program VASP 6.6.1. The cell has 216 sites, on a lattice from r²SCAN in our DFT code, with one mean-value k-point, a cutoff of 410 eV, a finer grid for the density than usual and the PAW files C, Ga_d_GW and Si_GW. The start is the lowest state of this charge in an earlier search of many sites, shapes and spins, in r²SCAN and HSE06. Its relaxation is in the meta-GGA r²SCAN, as a closed shell. That state's bonds, charges and core levels are used to choose at most three atoms, within 5.5 Å of the defect. On that structure, r²SCAN, the screened hybrid HSE06 and the GGA PBEsol give each one's binding energy as the difference of two total energies (ΔSCF), without and with a whole core hole. Its electron leaves the cell, the valence electrons relax, and the atoms and the other core electrons are held. The hole has no spin, and there is no spin–orbit coupling. Such an energy holds a constant of the PAW file, so only its shift is given, from a reference in the same supercell. Our own code aligns each cell with the perfect one by its far atoms' core levels, and takes out the potential of a charged defect's images, as Kumagai and Oba's point charges (Phys. Rev. B 89, 195205) in the crystal's calculated static permittivity. The warm-ups start from neutral atoms' density, which in a charged cell draws a harmless warning from VASP's mixer (BRMIX).", "definitions": "A positive shift is to a higher binding energy. It's that between two peaks of one sample, with one Fermi level, in the limit of few defects. A defect that moves the Fermi level also moves all the peaks together, which isn't counted. A charged defect's own potential is counted, with no screening by free carriers or by a nearby defect of the other sign. The initial-state part is from the Kohn–Sham core level in the ground state, and the screening part is the rest, which is negative where the electrons screen the hole better than at the reference. The final state is the one that an SCF with a closed shell reached, and there are no satellites, widths or intensities. Few atoms lie beside a dilute defect, so a shift doesn't show that its peak could be seen. A small v is a vacancy.", "lab_check": "This method missed its lab check, whose mark was a mean miss of 25%. On 36 shifts of a host's atom with one or two known bonds changed, r²SCAN's mean miss was 0.63 eV, or 56% of the measured shifts' mean size (59% in HSE06 and 52% in PBEsol). Of the 34 that were measured at 0.3 eV or more, it gave 33 the right sign and 1 almost no shift, but it gave the smaller shift of Si–H in silicon the wrong sign. All are lines of O, C, Si, Ge or As, so no metal's line was checked, and none was measured at a lone defect in a bulk crystal. They are of the same bond at a surface, at an interface or in a film, where its strain, screening and charge differ. Our shift was too large in 13 of the 14 where our defect was charged (mostly O–H), and too small in 15 of the 22 where it was neutral. On 6 shifts between two forms of a guest, mostly in heavily doped or implanted samples, r²SCAN's mean miss was 2.55 eV (89%), with every sign right. Most of that miss is from two shifts in SiO₂ between forms of opposite charge, which it made about 2.5 times too large.", "known_error": "In our tests in r²SCAN, a cell about twice as large moved 35 shifts at 16 charged defects by a mean 0.02 eV (1.5% of their mean size) and at most 0.08, and 12 shifts at 6 neutral ones by a mean 0.04 eV (6%) and at most 0.15, at a deep defect in silicon. A cutoff of 600 eV with harder PAW files for the light elements moved 20 shifts by a mean 0.01 eV (0.7%). Like atoms' core levels in the perfect cells differ by up to 0.04 eV, and mostly by under 0.01, so a shift of under 0.1 eV means little. Searching 61 defects again, with three times the random moves, found a lower state at 7 of their 183 stable charges (4%).", "notes": ["With one k-point, atoms that should be alike beside a deep defect in silicon can differ in their places and shifts, and the most shifted of them is the one given. ", "In our tests on a few gas molecules, the frozen core of this PAW file for Si made Si 2p shifts about 10% larger than all-electron ΔSCF's in PySCF with bonds to F or Cl, and about 20% with bonds to O."], "lines": [{"line": "C 1s", "atom": "C1", "which": "the defect's own C", "neighbours_in_r²SCAN": "3 Si at 1.75 to 1.81 Å", "against": "the line of C_Si(0) in the same crystal", "shift_eV": {"r²SCAN": -2.88, "HSE06": -3.01, "PBEsol": -2.65}, "agreement_between_methods": "The three methods agree on the sign. They span 0.36 eV, or 13% of their mean size.", "parts_in_r²SCAN_eV": {"initial_state": -2.82, "screening": -0.06}, "alignment_and_images_included_in_r²SCAN_eV": -0.17, "reference_sites_in_r²SCAN": [{"neighbours": "4 Si at 2.02 Å"}]}, {"line": "Ga 2p", "atom": "Ga2", "which": "the defect's own Ga", "neighbours_in_r²SCAN": "4 Si at 2.40 to 2.60 Å", "against": "the line of Ga_Si(-1) in the same crystal", "shift_eV": {"r²SCAN": 0.46, "HSE06": 0.49, "PBEsol": 0.42}, "agreement_between_methods": "The three methods agree on the sign. They span 0.07 eV, or 15% of their mean size.", "parts_in_r²SCAN_eV": {"initial_state": 0.41, "screening": 0.05}, "alignment_and_images_included_in_r²SCAN_eV": 0.02, "reference_sites_in_r²SCAN": [{"neighbours": "4 Si at 2.38 Å"}]}, {"line": "Si 2p", "atom": "Si5", "which": "the Si whose bonds the defect changes most, or one of several such, which is on or near a site of its own, 1.8 Å from the nearest part of the defect", "neighbours_in_r²SCAN": "1 C at 1.81 Å, 3 Si at 2.33 to 2.47 Å and 1 Ga at 2.60 Å", "against": "the line of Si in the perfect crystal", "shift_eV": {"r²SCAN": -0.18, "HSE06": -0.22, "PBEsol": -0.18}, "agreement_between_methods": "The three methods agree on the sign. They span 0.04 eV, or 21% of their mean size.", "parts_in_r²SCAN_eV": {"initial_state": -0.22, "screening": 0.04}, "alignment_and_images_included_in_r²SCAN_eV": -0.2, "reference_sites_in_r²SCAN": [{"neighbours": "4 Si at 2.36 Å"}]}], "structure_in_r²SCAN": {"shape": "One C lies between the sites, with 3 Si at 1.75 to 1.81 Å. One Ga lies 0.34 Å from a 4-fold site of Si, with 4 Si at 2.40 to 2.60 Å. Those two atoms are 3.87 Å apart. Of the host's other atoms, these have drawn apart: Si–Si from 2.36 to 3.14 Å.", "largest_force_eV_per_Å": 0.02, "triplet_above_the_closed_shell_at_this_structure_and_k_point_eV": 0.58, "nearest_and_most_shifted_atoms": {"columns": "atom, x, y and z (Å from the defect's middle), and initial-state shift (eV; C 1s, Ga 2p and Si 2p) from its own site in the perfect crystal, or for one of the defect's own atoms from its reference", "rows": ["C1 1.301 1.304 0.589 -2.82", "Ga2 -1.301 -1.304 -0.589 +0.41", "Si3 0.902 0.900 -1.067 -0.12", "Si4 2.513 2.511 1.088 -0.43", "Si5 0.080 0.079 1.119 -0.22", "Si6 -0.120 -2.899 -1.931 -0.59", "Si7 -2.897 -0.123 -1.931 -0.59", "Si8 -2.762 -2.764 0.821 -0.29", "Si9 1.195 3.981 2.302 -0.46", "Si10 3.984 1.192 2.302 -0.46", "Si11 -1.585 1.222 2.275 -0.39", "Si12 1.224 -1.587 2.273 -0.39", "Si13 -0.333 2.552 -2.101 -0.36", "Si14 2.556 -0.335 -2.100 -0.36", "Si15 -0.191 2.582 3.604 -0.28", "Si16 2.585 -0.194 3.604 -0.28", "Si17 1.191 -1.663 -3.420 -0.41", "Si18 -1.662 1.189 -3.421 -0.41"]}, "references": {"C_Si(0)": "One C lies on a 4-fold site of Si, with 4 Si at 2.02 Å.", "Ga_Si(-1)": "One Ga lies on a 4-fold site of Si, with 4 Si at 2.38 Å."}, "primitive_cell_Å": ["0.0000 2.7221 -2.7221", "-2.7221 -2.7221 0.0000", "0.0000 2.7221 2.7221"], "supercell_matrix": [[-3, -6, -3], [-3, 0, 3], [-3, 0, -3]], "nearest_image_Å": 16.3}, "run_times": ["r²SCAN relaxation in VASP, with core levels and a triplet's single point, 3 runs (216 to 217 atoms): 1,546 to 1,969 s each on 16 vCPUs (AMD EPYC).", "r²SCAN relaxation of the perfect cell in VASP, with core levels (216 atoms): 643 s on 16 vCPUs (AMD EPYC).", "r²SCAN single point in VASP, and its Bader charges in critic2 (216 atoms): 1,472 s on 16 vCPUs (AMD EPYC).", "r²SCAN single points without a core hole and with each, in VASP, from a semilocal warm-up, 4 runs (216 to 217 atoms): 589 to 2,766 s each on 16 vCPUs (AMD EPYC, Intel Xeon).", "HSE06 single point without a core hole, in VASP, from a semilocal warm-up, 4 runs (216 to 217 atoms): 1,165 to 2,476 s each on 16 vCPUs (AMD EPYC, Intel Xeon).", "HSE06 single point with a core hole, in VASP, from a semilocal warm-up, 6 runs (216 to 217 atoms): 1,251 to 2,389 s each on 16 vCPUs (AMD EPYC, Intel Xeon).", "PBEsol single points without a core hole and with each, in VASP, from a semilocal warm-up, 4 runs (216 to 217 atoms): 281 to 1,039 s each on 16 vCPUs (AMD EPYC, Intel Xeon).", "PBEsol single point without a core hole, in VASP, from a semilocal warm-up (216 atoms): 143 s on 16 vCPUs (Intel Xeon)."]}